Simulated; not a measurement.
{"formula": "Ta4OTe9I4", "space_group": "C2/c", "property": "refractive index and optical absorption", "method": {"name": "r²SCAN+rVV10 by independent particles, moved to HSE06's gap, without excitons, local fields, phonons or spin–orbit coupling", "program": "dft", "known_error": "In our tests on 54 crystals with direct gaps over 1.2 eV, it missed the refractive index measured below the gap by 3% on average, while Abbe numbers were about a quarter too high, and absorption near the edge was often only half the measured."}, "notes": ["Local fields would lower the index and the absorption most for light polarised perpendicular to its chains. If p, d or f levels of Te and I form a band edge, spin–orbit coupling mixes them, which can brighten a weak or forbidden transition, though not one that parity forbids, and can shrink the spread between polarisations.", "The onsets share the error of HSE06's gap. We have no test on such crystals, and in our tests on other compounds of early transition metals HSE06 was usually wider than the measured gap, mostly an edge of absorption, by 0.4 to 1.0 eV.", "The remaining notes are on the crystal's structure and ground state.", "Without spin–orbit coupling, a narrow gap in r²SCAN+rVV10 of a compound of Sb, Te, Hg or Tl can be too wide as well as too narrow."], "caution": "The crystal's structure or ground state is in some doubt; see the notes after the results.", "structure": {"cell": {"a": 21.957, "b": 6.208, "c": 20.332, "beta": 122.39}, "sites": [["Ta", "8f", 0.0642, 0.0516, 0.3627], ["Ta", "8f", 0.0764, 0.288, 0.2376], ["O", "4e", 0, 0.104, 0.25], ["Te", "4e", 0, 0.648, 0.25], ["Te", "8f", 0.0187, 0.3516, 0.4284], ["Te", "8f", 0.0623, 0.0127, 0.6273], ["Te", "8f", 0.1709, 0.3568, 0.4033], ["Te", "8f", 0.1818, 0.011, 0.8374], ["I", "8f", 0.1412, 0.2021, 0.9966], ["I", "8f", 0.1763, 0.4599, 0.7251]], "relaxed_in": "r²SCAN+rVV10", "starting_structure": "a measured one from the Crystallography Open Database"}, "values": {"refractive_index_at_long_wavelengths": 3.13, "electronic_permittivity": 9.83, "refractive_index_at_589_nm": 3.93, "refractive_index_at_589_nm_by_polarisation": {"at 9° from a": 3.42, "nearly perpendicular to the ab plane": 4.13, "along b": 4.24}, "birefringence_at_long_wavelengths": 0.402, "birefringence_at_589_nm": 0.828, "abbe_number": null, "onset_of_direct_absorption_at_1_per_μm_eV": 1.42, "onset_above_band_gap_eV": 0.33, "onset_of_direct_absorption_at_10_per_μm_eV": 2.1, "direct_absorption_at_589_nm_per_μm": 10, "efficiency_of_an_ideal_solar_cell_0.5_μm_thick_by_direct_absorption_percent": 26.8}, "ground_state": {"method": "r²SCAN+rVV10", "program": "dft", "energy_above_hull_meV_per_atom": 28, "magnetic_order": "none"}, "notes_on_the_results": {"notes": ["Every transition is moved up by 0.47 eV, which makes the least direct gap 1.10 eV, as in HSE06. That is also its band gap, to within 0.02 eV.", "The transition across r²SCAN+rVV10's least direct gap, at Γ, is weak: its Kane energy 2|p|²/m is 0.02 eV, as a mean over polarisations. That is summed over the 2 transitions within about 0.03 eV of the lowest. The first transition at that point whose mean Kane energy is 1 eV or more lies 1.44 eV higher.", "Direct absorption that is under 1 per μm, but can still matter in a thick piece, begins at the least direct gap of 1.10 eV.", "Some polarisation reaches 1 per μm at 1.15 eV, and at 1.58 eV all of them do, a spread of 0.43 eV. The first polarisation lies nearly perpendicular to the ab plane and the last along a, 88° apart. In between, the strongest absorption falls back to 1.5 per μm, at 1.36 eV.", "Up to 8 eV, the mean ε₂, smoothed by 0.1 eV, has a peak of 13 at 3.5 eV.", "Light of 589 nm lies above the direct gap, so the index there is the real part of a complex one, which we haven't tested and which can change fast with the wavelength. The mean index doesn't rise from 656 nm to 486, where it is 3.61 and 3.58, so it has no Abbe number.", "The mean indices, the absorption, its onsets and the efficiency are from n and k averaged over the three principal polarisations, whose permittivities are the eigenvalues of the complex tensor. The electronic permittivity is the mean of those eigenvalues in the static limit, and so needn't be the mean index squared. At 589 nm the three polarisations have indices of 3.42, 4.13 and 4.24, and coefficients 4πk/λ of 2.1, 20 and 8.9 per μm. The onsets that are given for single polarisations are for linear ones, which needn't be these. Where the polarisations differ much, a real film or powder can be far from their mean, depending on its grains' size and orientation.", "Sunlight (AM1.5G) offers 44.4 mA/cm² above the band gap of 1.09 eV, of which a film 500 nm thick on a mirror, with no reflection at its front, absorbs 36.6. With only the radiative loss of a perfect absorber with that gap, a film's efficiency would be 26.8%.", "The remaining notes are on the crystal's structure and ground state.", "The ground state's band edges weren't searched for again with spin–orbit coupling, so its gap with that may be too wide."]}, "run_times": {"this_property": ["HSE06 single point with band energies (36 atoms, 5 k-points, bands at 7 k-points): 1.7 min on 32 vCPUs (Intel Xeon).", "HSE06 single point (36 atoms, 5 k-points): 38 s on 32 vCPUs (Intel Xeon).", "r²SCAN+rVV10 single point with independent-particle optics (36 atoms, 36 k-points, 511 bands, k·p interpolation between the k-points): 3.5 min on 16 vCPUs (Intel Xeon).", "r²SCAN+rVV10 single point with independent-particle optics (36 atoms, 36 k-points, 1 k-point for the optics, 98 empty bands): 1.9 min on 16 vCPUs (Intel Xeon).", "Together these used 2.7 vCPU-hours."]}}